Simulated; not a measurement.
{"formula": "Sr4CaAl9", "space_group": "R-3m", "property": "orbital make-up of the electronic states", "method": {"name": "r²SCAN, with Löwdin's projections of the states", "program": "our DFT code", "known_error": "In our tests on 61 crystals, our DFT code and VASP agreed within 0.05 eV on a centre and 1 point on a share nine times in ten, but another choice of orbitals often changes a share by 10 to 60% of itself, and typically moves a centre by 0.1 eV, or by 0.3 for an early metal's d and 0.7 for a metal's p."}, "notes": ["Our DFT code projects the states on free atoms' orbitals, made orthogonal by Löwdin's method, and our own script averages over energy, so counts and shares are approximate.", "A shell's centre is the mean energy of the middle 80% of its filled states, over all its element's atoms, and its marks are the means around their 10% and 90% points. Its count includes its share of the bonds, so a formally empty shell has one too.", "Energies are from the Fermi level, and states are counted down to −17 eV. A shell may have gaps between its marks, so its centre is a mean and needn't be a level. Weight in a distant band can pull a mark far out, and the centre too.", "Densities of states are of both spins, and are converged to about 5%, except beside narrow peaks and in dips. Those at the Fermi level are averaged over about 0.1 eV, so beside a steep edge they take in its tail.", "The rest of the states lies in shells that aren't named, such as most elements' outer s, or in no orbital, as between the atoms. Most metals' empty p shells aren't projected on, so their neighbours' counts and shares take in part of that weight.", "The empty d shells of Sr and Ca are projected on for the shares, and not for the counts.", "The d shells of Sr and Ca are wide enough to take in part of the neighbours' states, so their weight at the Fermi level can be too high."], "structure": {"cell": {"a": 5.819, "c": 35.568}, "sites": [["Sr", "6c", 0, 0, 0.1837], ["Sr", "6c", 0, 0, 0.2843], ["Ca", "3a", 0, 0, 0], ["Al", "3b", 0, 0, 0.5], ["Al", "6c", 0, 0, 0.3755], ["Al", "18h", 0.1635, 0.8365, 0.1006]], "relaxed_in": "r²SCAN", "starting_structure": "a calculated one, made by putting other elements into a structure from the Materials Project or the Crystallography Open Database and relaxing it with the learned potential PET-OMat"}, "values": {"filled_shells": {"Al 3p": {"electrons_per_atom": 2.5, "centre_eV": -2.38, "lower_mark_eV": -6.1, "upper_mark_eV": -0.5}}, "states_at_the_fermi_level_per_eV_per_atom": 0.43, "mean_states_per_eV_per_atom_in_ranges_from_the_fermi_level": {"−1.5 to 0 eV": 0.54, "−0.3 to 0 eV": 0.47, "0 to 0.3 eV": 0.37, "0 to 1.5 eV": 0.39}, "shares_at_the_fermi_level_percent": {"Al 3p": 52, "Sr 4d": 31, "Ca 3d": 5, "the rest": 12}, "states_at_the_fermi_level_per_eV_per_atom_of_its_element": {"Sr 4d": 0.47, "Ca 3d": 0.31, "Al 3p": 0.35}}, "ground_state": {"method": "r²SCAN", "program": "our DFT code", "energy_above_hull_meV_per_atom": 28, "magnetic_order": "none"}, "notes_on_the_results": {"notes": ["Within 1.5 eV of the Fermi level the density of states, per eV and atom and averaged over about 0.1 eV, is highest (0.81) at −1.35 eV. It stays above half of that from −2.08 to −0.73 eV, which reaches beyond those 1.5 eV. Within 1.5 eV of the Fermi level it is lowest (0.25) at +0.30 eV."]}, "run_times": {"this_property": ["Our DFT code, r²SCAN single point with density of states, 2 runs (14 atoms, 7×7×7 k-mesh, 13×13×13 k-mesh for the density of states): 30 to 35 s each on 16 vCPUs (AMD EPYC).", "Of these, the runs added for the analysis of the shells (methods run: r²SCAN) used 8.0 vCPU-minutes.", "Of these, the runs added for the analysis of the Fermi level (methods run: r²SCAN) used 9.3 vCPU-minutes.", "A calculation may also rest on runs that weren't added for it."]}}